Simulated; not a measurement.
{"film": "amorphous InGaZnO₄", "defect": "one added H", "method": "Plane-wave PAW DFT in VASP 6.6.1, with the potentials In_d, Ga_d_GW, Zn, O and H, at 450 eV, in a periodic amorphous cell of about 72 metal atoms, made self-consistent at the one k-point (¼, ¼, ¼). Each run begins with a rough one in PBEsol, which in a charged cell gives a BRMIX warning, as it starts from neutral atoms. Every run is a single point at a structure that r²SCAN relaxed in our DFT code, in a cell that a learned potential had quenched. A defect's structure is a minimum from a search about one site. It needn't be the lowest there, nor its charge the stable one. The cell has one defect for about 100 O, and a uniform background cancels any charge. Its O are matched to the perfect film's by the least movement, which also names any vacant site, and a distance from the defect is from the nearest of that site and its H. r²SCAN and LAK are meta-GGAs, and HSE06 is a screened hybrid. A shift is a core electron's binding energy, as XPS sees it, less its element's mean in the perfect cell. An initial-state shift has no hole, and is that of the depth of r²SCAN's 1s level, for the metals too. A shift with the hole comes from the cost in total energy of taking an electron from one atom's O 1s, In 3d, Ga 2p or Zn 2p shell and out of the cell, while the valence electrons relax, without spin, and the atoms and the other core electrons are held. That cost less the 1s level's depth is set against its mean over eight O, or two atoms of that metal, drawn at random from the perfect cell, and the difference is added to the initial-state shift. A defect's cell is aligned with the perfect one on the levels of the half of the atoms that lie furthest from the defect. The atoms described are any hydroxyl's O, the nearest metal to any H on metal and, where electrons are trapped, the nearby metal or pair of metals whose spheres gain most s electrons in r²SCAN. Beside an H, those must also match the metals that hold the electrons in our DFT code. If that leaves no O or no metal, the most changed one is added, which is that within 4 Å whose 1s level the defect moves most, up or down. In, Ga and Zn count as bonded to O within 2.65, 2.35 and 2.5 Å, and to H within 2.45, 2.2 and 2.25, and H to O within 1.3.", "film's_making": "The film is modelled by 8 cubic, periodic and stoichiometric cells of 168 atoms, with no surface and no hydrogen of their own. A learned potential cooled each from a melt, at 10 K/ps from 1,900 to 700 K, at no pressure. r²SCAN relaxed the cells to zero pressure, though a cube keeps a shear stress of about 1 GPa, and aged them: it put a vacancy (neutral, and +2) or a proton at each O, or a hydride beside each metal atom, relaxed, undid that and relaxed again, and kept any form that was over 0.04 eV lower with no O–O or metal–metal bond. A wider search can still find lower ones. A sputtered or ALD film isn't made so, and its structure may differ.", "known_errors": "An initial-state shift can have the wrong sign beside a defect: in our first 450 or so defects, r²SCAN's hole added 0.4 to 1.0 eV at a hydroxyl, and took 0.3 to 1.0 eV from a metal with trapped electrons, 0.2 ± 0.1 from a hydride's metal and 0.1 ± 0.2 from an O beside a vacancy. Beside a charged defect that was alone, with no free carriers, the shifts would be roughly 0.2 eV higher for each positive charge and lower for each negative one, which can be 100% of them, and that isn't added. The few drawn atoms leave the zero of the shifts with a hole unsure by about 0.04 eV, or 8% of a shift of 0.5 eV. In five defects' cells, a cutoff of 600 eV or four k-points moved r²SCAN's shifts by at most 0.01 eV, or 2% of their mean size. Between gases, such shifts were within about 5% of those of PySCF with all electrons, though each metal had only two or three gases. No larger cell was tried, and no second code has repeated a film.", "lab_check": "Against hydroxyls' measured O 1s shifts in eight crystalline hydroxides and oxyhydroxides, r²SCAN's were 14% (0.16 eV) off on average, mostly too small, which passes our bar of 25%. LAK's and HSE06's were 12% off. In amorphous InGaZnO₄, ZnGa₂O₄ and ZnAl₂O₄, seven separations of O 1s from a metal's line, less the same in that metal's own oxide, were 92% (0.23 eV) off in r²SCAN, which misses that bar, though the sources themselves scatter by 0.1 to 0.3 eV. The shifts of metal–metal bonds in GaSe and InSe had the right sign and were 33% too small, but are too few for a test. No shift at a vacancy or a hydride was checked.", "series": "XPS shifts: added H atoms in amorphous InGaZnO₄", "cell": {"name": "cell 6, site 73", "atoms_with_no_defect": "In24 Ga24 Zn24 O96", "side_Å": 12.75, "film's_density_g/cm³": 5.84}, "charge": "−1", "hydrogen_is": "a hydroxyl", "atoms_within_4_Å_of_the_defect_or_described_below,_by_their_numbers_in_this_cell,_xyz_in_Å": "H 168: 0.00 0.00 0.00; O 134: -0.97 -0.11 -0.23; O 111: 1.46 0.40 0.54; Ga 32: -1.33 -1.12 -1.87; Zn 58: -1.80 1.63 -0.99; Zn 56: 1.76 2.13 -0.42; In 17: 0.91 1.18 2.43; O 73: 0.44 -1.37 -2.46; In 7: -2.02 -2.10 0.96; O 140: -0.18 2.78 -1.50; O 164: -1.51 0.56 -2.74; In 2: 3.04 -0.90 0.26; In 0: 0.58 0.92 -3.04; Ga 41: 0.57 -3.14 0.81; O 96: 0.82 3.05 1.05; O 87: -1.14 1.52 2.95; O 117: 2.15 -2.77 -0.21; O 105: -3.18 -0.32 1.50; O 109: -2.85 -1.85 -1.03; O 94: 2.41 1.61 -2.25; Ga 25: -2.29 0.13 3.02; O 128: -2.17 3.23 0.39; O 77: -1.62 -1.57 3.24; O 155: 3.34 -0.93 -1.89; O 123: 0.95 -0.39 3.83", "about_this_form": ["Its H is bonded as at charge +1, and metals nearby trap the two further electrons. Except in Ga-rich films with no In, such forms nearly always lie over their site's form at +1 in HSE06, even with the Fermi level at the conduction edge."], "atoms": [{"line": "O 1s of atom 134", "is": "a hydroxyl's O", "neighbours_(and_how_many_O_each_metal_has)": "Ga at 1.96 Å (5 O), Zn at 2.07 Å (5 O), In at 2.55 Å (5 O); H at 1.000 Å", "from_the_defect_Å": 1.0, "in_the_perfect_film": "Ga at 1.83 Å (4 O), Ga at 1.93 Å (5 O), In at 2.15 Å (5 O)", "moved_from_there_Å": 2.16, "initial-state_shift_in_r²SCAN_eV": 0.06, "of_which_the_change_from_the_perfect_film_eV": -0.23, "shift_with_the_hole_eV": {"r²SCAN": 0.52, "LAK": 0.63, "HSE06": 0.48}}, {"line": "Ga 2p of atom 41", "is": "a metal with a share of the trapped electrons", "neighbours": "O at 1.88, 1.89 and 1.91 Å; nearest metal In at 2.79 Å", "from_the_defect_Å": 3.29, "in_the_perfect_film": "O at 1.83, 1.85, 1.85 and 1.85 Å; nearest metal Zn at 2.98 Å", "moved_from_there_Å": 0.22, "s_electrons_gained_in_r²SCAN": 0.1, "initial-state_shift_in_r²SCAN_eV": -0.01, "of_which_the_change_from_the_perfect_film_eV": 0.08, "shift_with_the_hole_eV": {"r²SCAN": -0.5, "LAK": -0.56, "HSE06": -0.54}}, {"line": "In 3d of atom 7", "is": "a metal with a share of the trapped electrons", "neighbours": "O at 2.17, 2.19, 2.26, 2.37 and 2.55 Å; nearest metal Ga at 2.79 Å", "from_the_defect_Å": 3.07, "in_the_perfect_film": "O at 2.07, 2.10, 2.12, 2.15 and 2.27 Å; nearest metal Ga at 2.94 Å", "moved_from_there_Å": 0.63, "s_electrons_gained_in_r²SCAN": 0.08, "initial-state_shift_in_r²SCAN_eV": 0.37, "of_which_the_change_from_the_perfect_film_eV": 0.06, "shift_with_the_hole_eV": {"r²SCAN": 0.0, "LAK": 0.0, "HSE06": -0.04}}], "other_atoms_within_4_Å": {"columns": "the atom (and its neighbours), its distance from the defect in Å, its initial-state shift in r²SCAN, and the change in that from the perfect film, in eV", "rows": ["O 111 (In2Zn) 1.61 -0.19 0.22", "Ga 32 (5 O) 2.55 0.14 -0.17", "Zn 58 (5 O, was 4 O) 2.62 -0.35 -0.46", "Zn 56 (5 O) 2.80 -0.19 0.01", "In 17 (6 O) 2.85 -0.44 0.03", "O 73 (In3Ga) 2.85 0.01 0.12", "O 140 (InGa2Zn2) 3.16 -0.12 -0.03", "O 164 (InGaZn2) 3.17 -0.08 -0.45", "In 2 (6 O) 3.18 -0.08 0.00", "In 0 (6 O) 3.23 0.27 -0.09", "O 96 (In2GaZn) 3.33 -0.35 0.02", "O 87 (InGa2) 3.51 -0.26 0.02", "O 117 (In2GaZn) 3.51 0.33 -0.05", "O 105 (In2Ga) 3.53 -0.48 -0.37", "O 109 (InGa2) 3.55 0.27 0.15", "O 94 (In2GaZn) 3.67 -0.06 -0.01", "Ga 25 (4 O) 3.80 -0.19 -0.19", "O 128 (InGaZn2) 3.90 -0.33 -0.08", "O 77 (InGa2Zn) 3.95 0.07 -0.24", "O 155 (In2GaZn) 3.95 -0.53 -0.04", "O 123 (In2Zn) 3.97 -1.05 0.01"]}, "initial-state_shifts_in_r²SCAN_of_the_cell's_95_O_other_than_a_hydroxyl's": {"mean_change_from_the_perfect_film_of_the_14_within_4_Å_eV": -0.05, "greatest_eV": {"here": 0.82, "at_the_same_sites_in_the_perfect_film": 0.78}, "number_over_+0.8_eV": {"here": 1, "at_the_same_sites_in_the_perfect_film": 0}}, "rough_addition_to_the_shifts_beside_the_defect_if_it_were_alone,_with_no_background_or_free_carriers,_as_a_point_charge_in_the_film's_calculated_static_permittivity_eV": -0.2, "mean_seconds_for_one_hole_on_16_vCPUs,_with_the_last_two_starting_from_r²SCAN's_orbitals": {"the start in PBEsol": 259, "r²SCAN": 520, "LAK": 616, "HSE06": 3081}, "run_times": ["r²SCAN ground state, with core levels and field gradients, in VASP, 2 runs (168 to 169 atoms): 497 to 657 s each on 16 vCPUs (AMD EPYC, Intel Xeon).", "single points with a core hole in r²SCAN, then LAK, then HSE06, in VASP, 3 runs (169 atoms): 4,191 to 4,951 s each on 16 vCPUs (AMD EPYC, Intel Xeon).", "LAK ground state, with core levels and field gradients, in VASP (169 atoms): 1,224 s on 16 vCPUs (AMD EPYC).", "HSE06 ground state, with core levels and field gradients, in VASP (169 atoms): 3,133 s on 16 vCPUs (AMD EPYC)."]}